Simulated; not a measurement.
{"material": "amorphous Sb₄₀Se₃₇Te₂₃", "family": "infrared chalcogenide glasses", "design": {"base": "Sb", "second": "Te", "second_percent": 23, "third": "Se", "third_percent": 37, "fourth": null, "fourth_percent": 0}, "nominal_atomic_percent": {"Sb": 40.0, "Se": 37.0, "Te": 23.0}, "method": "One cell of this glass, which learned potentials quenched from the melt and DFT then relaxed. One cell's values scatter about the glass's. The melts were cooled under a load, which was chosen to bring six trial glasses near their measured densities. So fast a quench leaves more disorder than a real glass has, and the composition may really crystallise or unmix. VASP then calculated the cells in r²SCAN+rVV10 at one k-point, without spin. A cell counts as relaxed if no force is over 0.15 eV/Å. A learned potential proposes how the ions follow a strain or a field, and directions in which it slides are pinned. That can leave one cell's modulus a fifth too high. The moduli are Voigt's averages, an upper bound. Neighbours are counted within 0.4 Å of the sum of their covalent radii but not across four-membered rings, and their means are over the atoms. The mean bond length averages each kind of bond's median. The formation energy is from the elements' crystals and molecules, whose runs had their own cutoff and k-meshes, with no correction. The electrons' responses are plain r²SCAN's. The spectrum is of independent electrons on a finer mesh, with the empty bands raised by HSE06's shift. Tauc's line is fitted where α is 100,000 to 400,000 per cm. The index is at 1550 nm, from that spectrum alone. The index leaves out the defects' absorption, below the Tauc gap or under 0.25 eV in r²SCAN. A nearly gapless cell's index can be a fifth from the others'.", "check_against_measurements": {"summary": "Against measurements on chalcogenide films and glasses, this method's mean error, and its root-mean-square error in a change, were: density 3% low and 4% (32 cases, and 1 with no value); Young's modulus 14% low and 20% (32 cases); index 7% high and 11% (18 cases); dielectric constant κ 4% high and 24% (8 cases, and 2 with no value); Tauc gap 22% low and 29% (27 cases). Over amorphous materials of all sorts, they were 1% high and 2% for 50 bond lengths, and 1% high and 13% for 53 coordination numbers. Between like materials the Tauc gap did no better than predicting no change. There were too few cases to judge dielectric constant κ. No formation energy or thermal conductivity was compared.", "properties": {"density": {"bar": "met", "least_change_taken_as_resolved": "10%"}, "Young's modulus": {"bar": "missed, with an error in a change of 20%, against a bar of 13% and 44% for predicting no change", "least_change_taken_as_resolved": "22%"}, "refractive index": {"bar": "missed, with an error in a change of 11%, against a bar of 3.5% and 22% for predicting no change", "least_change_taken_as_resolved": "13%"}, "mean bond length": {"bar": "missed, with an error in a change of 2.7% among films, against a bar of 2% and 22% for predicting no change", "least_change_taken_as_resolved": "4%"}, "mean coordination number": {"bar": "missed, with an error in a change of 13% (15% among films), against a bar of 10% and 69% for predicting no change", "least_change_taken_as_resolved": "17%"}}, "failed": {"Tauc gap, between like materials": "an error in a change of 29%, against a bar of 9% and 24% for predicting no change"}}, "atoms_in_the_cell": {"Sb": 40, "Se": 37, "Te": 23}, "density_g_per_cm3": 5.397, "youngs_modulus_gpa": 17.377, "mean_coordination": 2.64, "mean_bond_length_angstrom": 2.743, "formation_energy_ev_per_atom": -0.114, "static_dielectric_constant": 32.385, "refractive_index": 3.743, "tauc_gap_ev": 1.035, "bulk_modulus_gpa": 14.815, "shear_modulus_gpa": 6.66, "electronic_dielectric_constant": 12.496, "hse06_gap_between_levels_at_gamma_ev": 1.301, "failures": [], "structure_from_the_learned_potential": {"cubic_cell_side_angstrom": 14.768, "positions_angstrom": {"Sb": [[12.712, 0.131, 3.561], [10.257, 1.429, 6.702], [11.519, 0.877, 9.918], [11.907, 10.977, 10.983], [13.389, 4.448, 2.728], [4.733, 5.925, 7.998], [2.458, 4.449, 3.065], [11.866, 11.202, 2.259], [4.984, 8.458, 12.2], [11.379, 13.282, 7.009], [9.159, 6.042, 8.161], [12.555, 12.623, 13.31], [6.664, 9.072, 8.218], [1.607, 0.103, 14.339], [8.607, 5.644, 0.905], [12.404, 1.632, 13.725], [3.657, 1.041, 10.337], [2.331, 8.699, 8.982], [7.025, 3.159, 9.336], [14.241, 10.413, 6.321], [8.644, 3.066, 13.196], [0.513, 2.087, 6.687], [13.179, 4.005, 8.983], [2.52, 13.493, 7.414], [1.857, 0.01, 3.589], [10.817, 5.958, 11.704], [2.185, 11.557, 11.129], [7.349, 13.631, 3.024], [8.428, 11.525, 12.884], [6.392, 6.723, 4.212], [1.004, 10.106, 2.692], [3.996, 11.764, 2.815], [12.634, 7.984, 8.848], [6.261, 9.259, 0.941], [1.508, 7.0, 0.101], [6.579, 14.74, 6.99], [3.601, 3.564, 14.229], [8.352, 11.347, 4.509], [10.665, 7.717, 3.949], [5.802, 14.432, 14.18]], "Se": [[2.265, 10.925, 4.783], [4.552, 13.486, 9.028], [10.162, 4.009, 10.057], [10.113, 7.968, 10.071], [0.969, 4.129, 8.187], [10.64, 12.643, 4.344], [4.634, 10.32, 10.464], [6.295, 12.217, 0.988], [3.082, 5.922, 13.136], [2.755, 1.791, 5.427], [9.757, 9.492, 2.133], [12.714, 13.405, 9.404], [7.926, 0.71, 9.121], [9.472, 11.762, 10.531], [11.893, 2.256, 4.878], [8.269, 0.948, 5.114], [14.722, 1.479, 2.546], [13.562, 9.42, 3.952], [3.552, 13.556, 13.229], [1.219, 11.584, 8.666], [4.54, 2.703, 8.499], [8.313, 8.079, 6.453], [1.276, 0.548, 8.815], [2.728, 6.965, 2.397], [6.622, 6.806, 9.671], [4.558, 8.354, 6.822], [0.367, 4.958, 4.593], [7.495, 9.061, 12.696], [11.179, 3.885, 13.988], [13.536, 2.1, 10.947], [7.675, 4.04, 6.99], [7.805, 3.188, 0.913], [2.936, 6.302, 9.82], [5.382, 9.669, 3.415], [6.696, 13.237, 12.01], [3.996, 9.565, 14.439], [5.042, 13.473, 4.451]], "Te": [[11.224, 9.012, 13.087], [13.767, 5.938, 10.884], [0.751, 9.151, 11.421], [10.442, 0.085, 12.383], [4.718, 4.476, 4.844], [0.07, 13.626, 12.039], [5.588, 2.384, 12.512], [0.383, 7.745, 7.056], [1.663, 2.414, 12.547], [10.757, 0.921, 1.338], [9.953, 13.112, 0.842], [5.889, 6.34, 1.329], [7.965, 12.283, 7.204], [11.86, 6.054, 6.866], [7.915, 5.743, 12.737], [0.179, 4.469, 0.37], [12.267, 6.863, 1.792], [8.933, 5.364, 3.941], [11.518, 10.144, 7.081], [13.352, 10.08, 14.548], [3.68, 1.008, 1.675], [0.14, 12.593, 1.666], [14.026, 13.612, 5.884]]}}, "structure_relaxed_by_dft": {"cubic_cell_side_angstrom": 14.889, "positions_angstrom": {"Sb": [[12.664, 0.258, 3.722], [9.953, 1.204, 6.421], [11.729, 0.593, 9.904], [11.83, 10.978, 11.301], [13.332, 4.457, 2.402], [5.164, 5.958, 8.167], [2.408, 4.732, 2.878], [11.959, 11.246, 2.512], [5.087, 8.326, 12.514], [11.575, 13.006, 7.196], [9.467, 6.163, 8.587], [12.633, 12.723, 13.529], [6.91, 9.213, 8.598], [1.613, 0.301, 14.396], [8.824, 5.807, 1.219], [12.468, 1.52, 13.913], [4.111, 0.618, 10.308], [2.551, 8.588, 9.135], [7.529, 2.392, 9.436], [14.642, 10.33, 6.214], [8.475, 3.179, 13.595], [0.048, 2.832, 5.784], [13.126, 3.808, 9.018], [2.482, 13.506, 7.667], [1.939, 0.34, 3.418], [11.186, 5.958, 12.169], [2.124, 11.505, 11.337], [7.431, 13.981, 2.841], [8.32, 11.933, 12.856], [6.22, 6.897, 4.186], [0.997, 10.501, 2.573], [4.12, 12.005, 2.53], [13.081, 7.914, 9.075], [6.46, 9.422, 0.957], [1.683, 7.578, 0.117], [6.353, 14.473, 6.931], [3.583, 3.899, 14.25], [8.395, 11.549, 4.116], [10.325, 7.822, 4.049], [5.743, 14.73, 14.239]], "Se": [[2.348, 11.382, 4.544], [4.643, 13.137, 9.113], [10.423, 4.132, 10.501], [10.455, 7.866, 10.356], [0.724, 3.985, 7.947], [10.745, 13.004, 4.404], [4.551, 10.117, 10.743], [6.398, 12.474, 0.714], [2.781, 6.204, 13.075], [2.495, 1.983, 5.379], [9.211, 8.816, 1.901], [12.947, 13.223, 9.583], [8.133, 14.818, 8.854], [9.5, 11.848, 10.531], [11.405, 2.498, 4.674], [7.759, 0.919, 5.028], [14.734, 1.676, 2.579], [14.114, 9.187, 3.889], [3.511, 13.728, 13.394], [1.227, 11.533, 8.837], [5.114, 2.272, 8.413], [8.756, 8.363, 7.017], [1.732, 0.494, 9.288], [2.85, 7.255, 2.459], [6.807, 6.942, 10.029], [4.892, 8.344, 7.062], [0.187, 5.185, 4.366], [7.522, 9.379, 12.818], [11.382, 3.773, 14.427], [13.676, 1.932, 10.927], [8.778, 3.394, 7.331], [7.787, 3.317, 1.186], [3.101, 6.056, 9.689], [5.661, 10.108, 3.449], [6.707, 13.762, 11.954], [3.962, 9.578, 14.627], [5.062, 13.863, 4.076]], "Te": [[10.798, 9.335, 13.551], [14.077, 5.755, 10.802], [0.762, 9.02, 11.457], [10.512, 0.156, 12.41], [4.524, 4.738, 4.908], [0.098, 13.643, 12.235], [5.682, 2.909, 12.581], [0.491, 7.734, 7.133], [1.827, 2.454, 12.539], [10.596, 0.594, 1.171], [10.177, 12.769, 0.83], [6.042, 6.522, 1.301], [7.713, 11.934, 6.786], [11.976, 6.204, 7.067], [8.326, 5.976, 13.148], [0.228, 4.979, 0.299], [12.046, 6.917, 1.954], [8.708, 5.441, 4.294], [11.901, 10.168, 6.966], [13.191, 10.068, 14.731], [3.715, 1.464, 1.519], [14.224, 12.877, 2.065], [13.94, 14.27, 6.253]]}}, "run_times": ["melt and quench on a learned NEP in LAMMPS, and an anneal on PET-MAD-S 1.6, 6 runs (100 atoms): 1,340 to 1,721 s each on 4 vCPUs (AMD EPYC).", "r²SCAN+rVV10 relaxation in VASP, 6 runs (100 atoms): 573 to 3,196 s each on 16 vCPUs (AMD EPYC, Intel Xeon).", "r²SCAN response to a field in VASP, with no result: 114 s on 16 vCPUs (AMD EPYC).", "r²SCAN+rVV10 elastic constants in VASP, 6 runs (100 atoms): 952 to 1,583 s each on 16 vCPUs (AMD EPYC).", "HSE06 levels in VASP, 4 runs (100 atoms): 215 to 309 s each on 16 vCPUs (AMD EPYC).", "r²SCAN optical spectrum in VASP, 4 runs (100 atoms): 491 to 962 s each on 16 vCPUs (AMD EPYC, Intel Xeon).", "r²SCAN response to a field in VASP, 3 runs (100 atoms): 1,972 to 3,563 s each on 16 vCPUs (AMD EPYC).", "r²SCAN+rVV10 force constants in VASP, 3 runs (100 atoms): 618 to 953 s each on 16 vCPUs (AMD EPYC, Intel Xeon)."]}